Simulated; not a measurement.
{"formula": "MgGeN2", "space_group": "I-42d", "property": "point defect", "of": {"defect": "Li on Mg's site"}, "method": {"name": "DD-RSH-CAM supercell at one k-point, with the atoms held where r²SCAN left them after a search in PBEsol, and corrected for its size", "program": "VASP 6.6.1, with our DFT code for the band gap and the permittivities, and pydefect 0.10.1 for the correction", "known_error": "Four deep acceptors' levels were 0.4 to 1.2 eV deeper than measured."}, "notes": ["Charges from +1 to −1 were calculated, in a supercell of 80 atoms whose images lie 9.8 Å apart. There, at one mean-value k-point, away from Γ, VASP relaxed eight defect structures with PBEsol, and then, with r²SCAN, the best at each charge that the defect held. A relaxation stops, often at its first step in the second functional, once it is predicted to gain under 4 meV more in the first or 8 meV in the second, and that gain is counted. One that runs out of steps may have up to 50 meV left. The size correction (after Kumagai and Oba) uses a static permittivity of 8.3 to 9.7 by axis.", "VASP then ran DD-RSH-CAM on four of the defect's structures and on the perfect cell, with the atoms held. Those are the states that were stable in r²SCAN or might become so, and the hybrid hasn't tested any other charge. The valence-band top is the perfect cell's highest level, moved by r²SCAN's step from its k-point to the true top, and the gap of 4.6 eV is DD-RSH-CAM's by our DFT code. DD-RSH-CAM's share of exact exchange falls from 100% at short range to 21% at long range, which is the inverse of the crystal's electronic permittivity, and is half way between at 0.3 Å.", "Only the nearest neighbours are listed, so longer bonds may be left out.", "The remaining notes are on the crystal's structure and ground state.", "The gap in r²SCAN is typically 20 to 30% too narrow, by our tests."], "values": {"host_band_gap_eV": 4.62, "stable_charges": [0, -1], "further_charges_may_be_stable": true, "transition_levels": [{"charges": "0/-1", "above_valence_band_eV": 1.51, "below_conduction_band_eV": 3.1}]}, "structure": {"cell": {"a": 4.681, "c": 8.559}, "sites": [["Mg", "4a", 0, 0, 0], ["Ge", "4b", 0, 0, 0.5], ["N", "8d", 0.2889, 0.25, 0.125]], "relaxed_in": "r²SCAN", "starting_structure": "a calculated one from the Alexandria database"}, "ground_state": {"method": "r²SCAN", "program": "our DFT code", "energy_above_hull_meV_per_atom": 27, "magnetic_order": "none"}, "notes_on_the_results": {"notes": ["As the Fermi level rises through the gap, the defect's charge goes from 0 to −1. (0/−1) lies 1.51 eV above the valence-band top and 3.10 eV below the conduction-band bottom. No positive state was found to be stable in the gap (but no starting structure put a second hole into the first one's distortion).", "Counting from the valence-band top, the study from r²SCAN's energies, in HSE06's gap of 4.0 eV, has (0/−1) at 1.03 eV. That puts (0/−1) 2.93 eV below HSE06's conduction-band bottom. That study's energy at a charge of 0 isn't plain r²SCAN's, whose self-interaction tends to spread a carrier. The trapped hole's energy is taken from its orbital, as calculated in the same structure without that carrier.", "At a charge of −1, it has 4 N at 2.06 to 2.09 Å, where Mg had 4 N at 2.08 Å. At a charge of 0, with one unpaired electron and 72% of the atoms' spin on one N, it has 4 N at 2.00 to 2.42 Å, where Mg had 4 N at 2.08 Å.", "With self-interaction taken out, the study in r²SCAN traps a hole 1.03 eV from the valence-band top, at a charge of 0. Methods can differ by half an eV or more on such a carrier, even on one structure.", "The remaining notes are on the crystal's structure and ground state.", "The crystal lies 27 meV per atom above another structure of this formula, one from the Materials Project in space group Pna2_1."]}, "run_times": {"this_property": ["Our DFT code, r²SCAN DFPT permittivity and Born charges with their ground state (8 atoms, 5×5×5 k-mesh, further k-points of its own for the field's response): 15 s on 4 vCPUs (AMD EPYC).", "Our DFT code, RPA@r²SCAN dielectric matrix at one q-point with its ground state (8 atoms, 9 k-points, 842 empty bands, 150 eV screening cutoff): 26 s on 4 vCPUs (AMD EPYC).", "Our DFT code, DD-RSH-CAM single point (8 atoms, 75 k-points): 12 s on 16 vCPUs (AMD EPYC).", "Our DFT code, DD-RSH-CAM's screened stand-in single point with band energies (8 atoms, 75 k-points, bands at 2 k-points): 21 s on 16 vCPUs (AMD EPYC).", "Our DFT code, r²SCAN single point (8 atoms, 5×5×5 k-mesh): 5 s on 4 vCPUs (AMD EPYC).", "Our DFT code, HSE06 single point with band energies (8 atoms, 75 k-points, bands at 2 k-points): 18 s on 16 vCPUs (AMD EPYC).", "Our DFT code, r²SCAN single point with band energies (8 atoms, 6×6×6 k-mesh, bands at 4 k-points): 6 s on 4 vCPUs (AMD EPYC).", "Our DFT code, r²SCAN DFPT Γ-point phonons, permittivity and Born charges with their ground state (8 atoms, 5×5×5 k-mesh, further k-points of its own for the field's response): 35 s on 4 vCPUs (AMD EPYC).", "pydefect, finite-size charge corrections, 13 runs: 2 to 3 s each on 4 vCPUs, summing to 31 s.", "Its runs, timed or not, include those on the perfect crystal, and the semilocal search for the defect's structures."]}}